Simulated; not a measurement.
{"material": "ZrO2 with uncompensated vacancies on 3.12% of the O sites, as a (001) film at +2% biaxial strain", "wanted": "its permittivity, stiffness and piezoelectric constants", "series": ["ZrO2 with n uncompensated anion vacancies, in a cell of 32 formula units, as a (001) film at +2% strain: the number n changes", "Fluorite oxides with 2 uncompensated anion vacancies, in a cell of 32 formula units, as a (001) film at +2% strain: the host changes", "ZrO2 with 2 uncompensated anion vacancies, in a cell of 32 formula units, as a (001) film: the strain changes"], "method": "Plane-wave PAW DFT in our DFT code, at 0 K, in a neutral periodic cell of 32 formula units, Zr32O62, with a smooth cutoff centred at 570 eV (510 in HSE06). Structures were searched with the learned potential PET-MAD, and relaxed on the forces of r²SCAN+rVV10. Vacancies and guest anions are on the lowest sites that a search of each stress-free phase found. The search for the tetragonal phase leans against forms in which Hf and Zr lose their eighth bond, so such a form can lie lower. The film is a bulk cell with no surfaces, whose plane is held at this strain from the same composition's stress-free polar phase (positive is tensile). It can stretch and shear out of that plane. The other phases are clamped to that plane, each in the lowest of the orientations that fit it best. One that wasn't found may last in an orientation that fits less well. Values in r²SCAN, PBEsol and LDA are each relaxed again in that functional, on its own lattice. Gaps are between the last filled and the first empty level on four k-points that include Γ, after a search for lower electronic states, and HSE06's are on the r²SCAN+rVV10 structures. Optical permittivities and Born charges are by perturbation theory, on k-points that our DFT code refines. The ions' harmonic response, the stiffness and the Berry phases are by finite differences on the k-point (¼, ¼, ¼).", "definitions": "Permittivities are relative and at fixed strain, stiffnesses are at fixed field, and piezoelectric constants are the proper ones. All are those of one domain, with no part from moving walls, hopping defects or a change of phase. Axes 1, 2 and 3 are x, y and z, which lie along or near each cell's a, b and c. In the polar phase a is the long axis, and c points along the polarisation as counted from the fluorite structure. The tetragonal phase has a cell like the fluorite's, and its fourfold axis is that of its largest shift, which is usually a. d33f is along the normal of the film, with the plane across it clamped. A mean is a third of the trace. Stiffnesses are the slopes of the stress in the strained state, and C13 is that of σ3. The effective polar frequency is that at which one vibration with all the Born charges' strength would give the ions' part of the permittivity. The shifts are means along axis 3, for a field or a strain along it, and linearity is tested only there. Coordinations are Hoppe's effective ones.", "known_errors": ["Mean errors of r²SCAN+rVV10 against measurements at room temperature, with marks that were set beforehand: monoclinic and polar fluorites' static permittivity, 17% on 4 values (mark 25%); bulk yttria-stabilised zirconia's static permittivity, 21% on 4 values (mark 20%) and 44% on 1 change with doping, which misses; doped tetragonal and cubic films' static permittivity, 41% on 6 values (mark 25%), which misses; yttria-stabilised zirconia's optical permittivity, 9% on 1 value (mark 10%).", "For HfO2 and its alloys alone, the sizes were off by these amounts: static permittivity −31 to +145% (8 values).", "For ZrO2 and its alloys alone, the sizes were off by these amounts: static permittivity −11 to +27% (6 values); optical permittivity +9% (1 value).", "Laboratories differ by up to about half on these permittivities. Stiffnesses, piezoelectric constants, strained films and uncompensated vacancies weren't checked against measurements.", "Against denser k-meshes, in one or two doped cells, the semilocal permittivities, stiffnesses and e33 moved by 0.2% at most, and the shears' e by under 2%, but the one k-point splits tetragonal HfO2's two equal principal values by up to 6%.", "In 16 polar cells VASP, along our DFT code's patterns of shifts, differed on average by 2.9% in the ions' part of ε33, 3.7% in e33 and 0.6% in C33.", "In 3 doped hafnias, the standard deviation between two or three quasi-random arrangements was 0 to 2% in the monoclinic phase's mean static permittivity, 1 to 5% in the polar one's, 18 to 39% in the tetragonal one's and 7 to 43% in e33.", "In 5 doped zirconias, the standard deviation between two or three quasi-random arrangements was 0 to 1% in the monoclinic phase's mean static permittivity, 1 to 10% in the polar one's, 2 to 7% in the tetragonal one's and 3 to 32% in e33."], "doubts": ["Some of these results are doubtful; see the notes after them."], "phases": {"polar orthorhombic (Pca2₁)": {"mean_static_permittivity": {"r²SCAN+rVV10": 27.2, "r²SCAN": 28.2, "PBEsol": 28.7, "LDA": 26.5}, "static_permittivity_normal_to_the_film": {"r²SCAN+rVV10": 28.3, "r²SCAN": 29.5, "PBEsol": 28.9, "LDA": 26.6}, "static_permittivity_11_22_33": {"r²SCAN+rVV10": [23.2, 30.3, 28.3], "r²SCAN": [23.4, 31.9, 29.5], "PBEsol": [24.8, 32.3, 28.9], "LDA": [23.5, 29.4, 26.6]}, "mean_optical_permittivity": {"r²SCAN+rVV10": 5.52, "r²SCAN": 5.49, "PBEsol": 6.11, "LDA": 6.13}, "e33_C_per_m2": {"r²SCAN+rVV10": -2.62, "r²SCAN": -2.46, "PBEsol": -2.51, "LDA": -2.73}, "e31_C_per_m2": {"r²SCAN+rVV10": -2.63, "r²SCAN": -3.03, "PBEsol": -2.45, "LDA": -1.9}, "e32_C_per_m2": {"r²SCAN+rVV10": -2.12, "r²SCAN": -2.18, "PBEsol": -2.01, "LDA": -1.84}, "e15_C_per_m2": {"r²SCAN+rVV10": -0.49, "r²SCAN": -0.56, "PBEsol": -0.5, "LDA": -0.39}, "e24_C_per_m2": {"r²SCAN+rVV10": 0.56, "r²SCAN": 0.55, "PBEsol": 0.61, "LDA": 0.6}, "d33f_pm_per_V": {"r²SCAN+rVV10": -8.72, "r²SCAN": -7.93, "PBEsol": -8.66, "LDA": -9.54}, "C11_C22_C33_GPa": {"r²SCAN+rVV10": [272, 346, 301], "r²SCAN": [237, 342, 310], "PBEsol": [271, 334, 290], "LDA": [321, 353, 286]}, "C23_C13_C12_GPa": {"r²SCAN+rVV10": [98, 72, 86], "r²SCAN": [99, 62, 71], "PBEsol": [98, 76, 90], "LDA": [104, 95, 115]}, "C44_C55_C66_GPa": {"r²SCAN+rVV10": [82, 75, 105], "r²SCAN": [80, 65, 98], "PBEsol": [77, 72, 101], "LDA": [83, 84, 114]}, "gap_eV": {"r²SCAN+rVV10": 1.53, "r²SCAN": 1.52, "PBEsol": 1.22, "LDA": 1.2, "HSE06": 2.13}, "lattice_constants_A": {"r²SCAN+rVV10": [5.374, 5.164, 5.001], "r²SCAN": [5.388, 5.175, 5.021], "PBEsol": [5.359, 5.153, 4.985], "LDA": [5.316, 5.118, 4.935]}, "what_explains_them_in_r²SCAN+rVV10": {"volume_per_cation_site_A3": 34.7, "density_g_per_cm3": 5.849, "by_element": {"Zr": {"coordination": 6.4, "bond_A": 2.156, "bader_charge_e": 2.61, "mean_born_charge_e": 5.28, "shift_against_O_pm_per_MV_per_cm": 0.97, "shift_against_O_pm_per_percent_of_strain": -1.75}, "O": {"coordination": 3.4, "bond_A": 2.156, "bader_charge_e": -1.35, "mean_born_charge_e": -2.73}}, "mean_stress_in_the_plane_GPa": 8.0, "anions'_mean_polar_shift_A": 0.289, "vacancies'_and_guest_anions'_sites": [{"what": "anion vacancy", "bonded_sites": ["Zr", "Zr", "Zr", "Zr"], "nearest_vacancy_A": 3.5}, {"what": "anion vacancy", "bonded_sites": ["Zr", "Zr", "Zr", "Zr"], "nearest_vacancy_A": 3.5}], "effective_polar_frequency_per_cm": 292, "ions'_part_of_the_permittivity_33": {"linear": 22.9, "between fields of ±1 MV/cm": 22.9}, "with_the_ions_clamped": {"e33_C_per_m2": 0.63, "C33_GPa": 386}, "ions'_part_of_e33_C_per_m2": {"linear": -3.25, "between strains of ±0.5%": -3.25}}}, "tetragonal (P4₂/nmc)": {"orientation": "It has its fourfold axis in the film's plane.", "mean_static_permittivity": {"LDA": 67.0}, "static_permittivity_normal_to_the_film": {"r²SCAN+rVV10": 93.0, "LDA": 81.7}, "static_permittivity's_principal_values": {"r²SCAN+rVV10": [17.7, 70.0, 145.5], "LDA": [19.1, 81.3, 100.4]}, "mean_optical_permittivity": {"r²SCAN+rVV10": 5.45, "LDA": 6.07}, "gap_eV": {"r²SCAN+rVV10": 1.36, "LDA": 1.01, "HSE06": 1.96}, "lattice_constants_A": {"r²SCAN+rVV10": [5.374, 5.164, 5.024], "LDA": [5.316, 5.118, 4.965]}, "share_of_Hf_and_Zr_with_eight_bonds_of_those_that_vacancies_allow": {"r²SCAN+rVV10": 1.0, "LDA": 1.0}, "no_value": {"r²SCAN+rVV10": "It's unstable against some strain, so nothing that rests on its stiffness is given.", "r²SCAN": "It distorted past our own limits for counting it as that phase. It ended 0.49 Å rms from the pure tetragonal phase, with 0 atoms over 0.7 Å from its sites, and 18% of the way to the antipolar phase.", "PBEsol": "It distorted past our own limits for counting it as that phase. It ended 0.52 Å rms from the pure tetragonal phase, with 0 atoms over 0.7 Å from its sites, and 19% of the way to the antipolar phase."}, "what_explains_them_in_r²SCAN+rVV10": {"volume_per_cation_site_A3": 34.86, "density_g_per_cm3": 5.823, "by_element": {"Zr": {"coordination": 5.7, "bond_A": 2.137, "bader_charge_e": 2.62, "mean_born_charge_e": 5.28, "shift_against_O_pm_per_MV_per_cm": 3.89}, "O": {"coordination": 3.0, "bond_A": 2.136, "bader_charge_e": -1.35, "mean_born_charge_e": -2.72}}, "mean_stress_in_the_plane_GPa": 7.9, "anions'_mean_tetragonal_shift_along_a_b_c_A": [0.34, 0.0, 0.0], "vacancies'_and_guest_anions'_sites": [{"what": "anion vacancy", "bonded_sites": ["Zr", "Zr", "Zr", "Zr"], "nearest_vacancy_A": 4.5}, {"what": "anion vacancy", "bonded_sites": ["Zr", "Zr", "Zr", "Zr"], "nearest_vacancy_A": 4.5}], "effective_polar_frequency_per_cm": 159, "ions'_part_of_the_permittivity_33": {"linear": 87.4, "between fields of ±1 MV/cm": 83.9}}}, "monoclinic (P2₁/c)": {"orientation": "It has its long axis (when stress-free) in the film's plane and its twofold axis in the film's plane.", "mean_static_permittivity": {"r²SCAN+rVV10": 19.9, "r²SCAN": 20.3, "PBEsol": 21.0, "LDA": 20.1}, "static_permittivity_normal_to_the_film": {"r²SCAN+rVV10": 22.6, "r²SCAN": 23.0, "PBEsol": 24.0, "LDA": 22.9}, "static_permittivity's_principal_values": {"r²SCAN+rVV10": [16.6, 20.5, 22.6], "r²SCAN": [17.0, 20.9, 23.0], "PBEsol": [17.5, 21.6, 24.0], "LDA": [16.7, 20.7, 22.9]}, "mean_optical_permittivity": {"r²SCAN+rVV10": 5.45, "r²SCAN": 5.43, "PBEsol": 6.12, "LDA": 6.19}, "gap_eV": {"r²SCAN+rVV10": 1.03, "r²SCAN": 1.04, "PBEsol": 0.68, "LDA": 0.6, "HSE06": 1.58}, "lattice_constants_A": {"r²SCAN+rVV10": [5.374, 5.164, 5.149], "r²SCAN": [5.388, 5.175, 5.162], "PBEsol": [5.359, 5.153, 5.14], "LDA": [5.316, 5.118, 5.103]}, "what_explains_them_in_r²SCAN+rVV10": {"angles_deg": [90.1, 99.5, 90.0], "volume_per_cation_site_A3": 35.23, "density_g_per_cm3": 5.76, "by_element": {"Zr": {"coordination": 6.5, "bond_A": 2.139, "bader_charge_e": 2.61, "mean_born_charge_e": 5.2, "shift_against_O_pm_per_MV_per_cm": 0.65}, "O": {"coordination": 3.4, "bond_A": 2.141, "bader_charge_e": -1.35, "mean_born_charge_e": -2.69}}, "mean_stress_in_the_plane_GPa": 0.4, "vacancies'_and_guest_anions'_sites": [{"what": "anion vacancy", "bonded_sites": ["Zr", "Zr", "Zr", "Zr"], "nearest_vacancy_A": 4.3}, {"what": "anion vacancy", "bonded_sites": ["Zr", "Zr", "Zr"], "nearest_vacancy_A": 4.3}], "effective_polar_frequency_per_cm": 355, "ions'_part_of_the_permittivity_33": {"linear": 17.0, "between fields of ±1 MV/cm": 17.0}}}}, "changes": {"from": "ZrO2 with uncompensated vacancies on 3.12% of the O sites, as a (001) film at 0% biaxial strain", "the polar phase's static permittivity normal to the film": {"r²SCAN+rVV10": 1.8, "r²SCAN": 2.1, "PBEsol": 1.8, "LDA": 1.3, "methods_agree_on_the_sign": "yes"}, "the polar phase's e33, in C/m²": {"r²SCAN+rVV10": -0.59, "r²SCAN": -0.64, "PBEsol": -0.59, "LDA": -0.56, "methods_agree_on_the_sign": "yes"}, "the polar phase's d33 with its plane clamped, in pm/V": {"r²SCAN+rVV10": -2.65, "r²SCAN": -2.65, "PBEsol": -2.73, "LDA": -2.9, "methods_agree_on_the_sign": "yes"}, "the tetragonal phase's static permittivity normal to the film, with its fourfold axis in the film's plane": {"LDA": 22.0, "methods_agree_on_the_sign": "yes"}}, "r²SCAN+rVV10_structure_of_the_polar_phase": {"cell_A": [[10.748, 0.0, 0.0], [0.0, 10.329, 0.0], [-0.013, -0.004, 10.002]], "fractional_positions": {"Zr": "0.9831 0.9932 0.9973; 0.9825 0.9918 0.5026; 0.0196 0.7527 0.7471; 0.0148 0.7579 0.2494; 0.9853 0.4919 0.0007; 0.9841 0.4901 0.4988; 0.0148 0.2562 0.7504; 0.0144 0.2568 0.2485; 0.7614 0.9899 0.7545; 0.7654 0.9940 0.2515; 0.7353 0.7584 0.0018; 0.7367 0.7577 0.5054; 0.7657 0.4922 0.7503; 0.7651 0.4938 0.2502; 0.7347 0.2585 0.0003; 0.7352 0.2564 0.5007; 0.4836 0.9930 0.9997; 0.4830 0.9960 0.4984; 0.5167 0.7566 0.7485; 0.5166 0.7586 0.2523; 0.4851 0.4938 0.9998; 0.4856 0.4927 0.4999; 0.5162 0.2587 0.7513; 0.5146 0.2590 0.2487; 0.2660 0.9932 0.7490; 0.2641 0.9921 0.2492; 0.2344 0.7578 0.0004; 0.2357 0.7573 0.4977; 0.2667 0.4907 0.7495; 0.2650 0.4929 0.2488; 0.2344 0.2578 0.9999; 0.2342 0.2583 0.4984", "O": "0.8824 0.8560 0.6344; 0.8642 0.8577 0.3742; 0.8858 0.8547 0.1147; 0.9334 0.5926 0.8220; 0.8177 0.5877 0.5695; 0.9338 0.5910 0.3194; 0.8167 0.5910 0.0695; 0.8635 0.3580 0.8748; 0.8876 0.3559 0.6249; 0.8619 0.3578 0.3747; 0.8875 0.3596 0.1250; 0.9324 0.0875 0.8167; 0.8150 0.0879 0.5655; 0.9342 0.0901 0.3200; 0.8172 0.0938 0.0734; 0.6151 0.8954 0.8665; 0.6143 0.8915 0.3841; 0.6363 0.8942 0.1258; 0.6882 0.6619 0.8181; 0.5682 0.6612 0.5687; 0.6825 0.6593 0.3176; 0.5654 0.6621 0.0672; 0.6136 0.3939 0.8752; 0.6376 0.3920 0.6250; 0.6118 0.3911 0.3750; 0.6371 0.3925 0.1251; 0.6834 0.1618 0.8206; 0.5679 0.1575 0.5728; 0.6822 0.1580 0.3201; 0.5659 0.1597 0.0690; 0.3610 0.8594 0.8749; 0.3936 0.8620 0.6251; 0.3623 0.8593 0.3744; 0.3874 0.8586 0.1250; 0.4358 0.5878 0.8181; 0.3180 0.5927 0.5703; 0.4331 0.5928 0.3200; 0.3170 0.5917 0.0695; 0.3628 0.3573 0.8747; 0.3883 0.3587 0.6239; 0.3620 0.3601 0.3744; 0.3870 0.3592 0.1245; 0.4326 0.0924 0.8206; 0.3152 0.0927 0.5702; 0.4328 0.0926 0.3181; 0.3166 0.0909 0.0694; 0.1067 0.8871 0.8749; 0.1393 0.8898 0.6245; 0.1119 0.8920 0.3750; 0.1368 0.8919 0.1247; 0.1857 0.6567 0.8201; 0.0674 0.6575 0.5668; 0.1831 0.6596 0.3191; 0.0679 0.6575 0.0712; 0.1128 0.3909 0.8742; 0.1376 0.3906 0.6242; 0.1119 0.3910 0.3737; 0.1377 0.3921 0.1244; 0.1821 0.1565 0.8209; 0.0663 0.1573 0.5696; 0.1834 0.1593 0.3184; 0.0655 0.1616 0.0678"}}, "notes_on_the_results": {"doubts": ["In r²SCAN+rVV10 the tetragonal cell would deform if it were wholly free, so its permittivity is only that of a held cell. The other methods weren't tested for that.", "The tetragonal phase's atoms moved further after its cell was relaxed, which leaves a stress of 0.4 GPa in r²SCAN+rVV10.", "In LDA the monoclinic phase's gap is under 0.6 eV, where a functional's error in the gap can weigh heavily on the responses."]}, "run_times": ["one phase's search with PET-MAD, and its r²SCAN+rVV10 relaxations in our DFT code, 3 runs (96 atoms): 53 to 91 s each on 4 vCPUs (AMD EPYC).", "r²SCAN+rVV10 single points in our DFT code with a vacancy on each distinct site, and relaxations with steps from PET-MAD, 6 runs (94 to 95 atoms): 290 to 2,076 s each on 4 vCPUs (AMD EPYC).", "one phase's r²SCAN+rVV10 relaxations in our DFT code as a clamped film, with starts and steps from PET-MAD, 3 runs (94 atoms): 425 to 530 s each on 8 vCPUs (Intel Xeon).", "r²SCAN+rVV10 relaxations and responses to fields and strains, for 3 phases, in our DFT code (94 atoms): 2,832 s on 16 vCPUs (AMD EPYC).", "the phases relaxed again in r²SCAN, in our DFT code, with steps from PET-MAD (94 atoms): 1,127 s on 8 vCPUs (Intel Xeon).", "r²SCAN relaxations and responses to fields and strains, for 2 phases, in our DFT code (94 atoms): 1,952 s on 16 vCPUs (Intel Xeon).", "the phases relaxed again in PBEsol, in our DFT code, with steps from PET-MAD (94 atoms): 372 s on 8 vCPUs (AMD EPYC).", "PBEsol relaxations and responses to fields and strains, for 2 phases, in our DFT code (94 atoms): 718 s on 16 vCPUs (AMD EPYC).", "the phases relaxed again in LDA, in our DFT code, with steps from PET-MAD (94 atoms): 1,003 s on 8 vCPUs (Intel Xeon).", "LDA relaxations and responses to fields and strains, for 3 phases, in our DFT code (94 atoms): 924 s on 16 vCPUs (AMD EPYC).", "HSE06 single points in our DFT code, with a search for lower electronic states (94 atoms): 3,345 s on 16 vCPUs (AMD EPYC)."]}